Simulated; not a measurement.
{"formula": "PtSBr2", "space_group": "P-1", "property": "band gap", "method": {"name": "HSE06, without phonons or spin–orbit coupling, but for the values that name the coupling", "program": "dft", "known_error": "In our tests on nine compounds of Pd, Pt or Ir without moments, none an oxide, fluoride or chloride, HSE06 missed the measured gap by 0.3 eV on average, either way."}, "notes": ["The change that spin–orbit coupling makes to the gap is from HSE06 made self-consistent with it.", "Coordinates of k are in the reciprocal axes of the conventional cell."], "structure": {"cell": {"a": 4.119, "b": 7.065, "c": 8, "alpha": 102.91, "beta": 99.1, "gamma": 111.44}, "sites": [["Pt", "2i", 0.0144, 0.2646, 0.001], ["S", "2i", 0.1045, 0.4817, 0.8285], ["Br", "2i", 0.0606, 0.9577, 0.7918], ["Br", "2i", 0.3599, 0.6972, 0.4205]], "relaxed_in": "r²SCAN+rVV10", "starting_structure": "a calculated one from the Alexandria database"}, "values": {"band_gap_eV": 2.33, "gap_type": "direct", "valence_top_at": "zone-boundary point k = (0.5, 0, −0.5)", "conduction_bottom_at": "zone-boundary point k = (0.5, 0, −0.5)", "least_direct_gap_eV": 2.33, "band_gap_with_spin_orbit_eV": 2.26, "least_direct_gap_with_spin_orbit_eV": 2.26}, "ground_state": {"method": "r²SCAN+rVV10", "program": "dft", "energy_above_hull_meV_per_atom": 89, "band_gap_eV": 1.64, "band_gap_with_spin_orbit_eV": 1.57, "magnetic_order": "none"}, "notes_on_the_results": {"notes": ["The remaining notes are on the crystal's structure and ground state.", "Another structure of this formula, one from our own calculations in space group P-4m2, lies 48 meV per atom below the crystal."]}, "run_times": {"this_property": ["HSE06 single point with band energies, 2 runs (8 atoms): 9 s (64 k-points, bands at 4 k-points) and 12 s (24 k-points, bands at 1 k-point) on 16 vCPUs.", "HSE06+SOC single point with band energies (8 atoms, 24 k-points, bands at 1 k-point): 79 s on 16 vCPUs (Intel Xeon).", "Together these used 27 vCPU-minutes."]}}